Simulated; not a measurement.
{"formula": "La3SmN4", "space_group": "P2/c", "property": "relaxed structure and formation energy", "method": {"name": "r²SCAN", "program": "our DFT code", "known_error": "On compounds of trivalent lanthanides with 4f in the core in our tests, it missed measured volumes by 1.5% and five formation enthalpies by 0.1 eV per atom on average. Its competing phases and elements may have used any of our builds. Put on one zero, their energies agreed within 0.13 meV per atom in nine of ten, but about one magnetic run in fifty ended in another state."}, "notes": ["A learned potential took the relaxation's first steps, and DFT finished it. No distortion of lower symmetry was looked for, except any that an order of spins or orbitals brings, so the crystal may be unstable against one.", "The hull is built from a list of measured and predicted phases of these elements, in the same method. Most of those were relaxed by a learned potential and then loosely by DFT, which in a few left the potential's cell as it was.", "A label such as La1 counts that element's sites, in the structure's order.", "The formation energy is relative to double hcp La, rhombohedral Sm and N₂ molecules.", "Our list of phases has no other structure of this formula, so none was compared.", "Sm is calculated as trivalent, with its 4f electrons held in the core, so their moment and levels are left out. Its PAW file is pslibrary's, regenerated with an added f projector that was set by agreement with VASP.", "Holding 4f in the core leaves false steps in formation energy from one lanthanide to the next. The energy above the hull mostly cancels these steps. A frozen 4f shell overstates the lanthanides' contraction. In our r²SCAN tests against measured cells, insulators' volumes were typically 2% too large with Pr or Nd and 1 to 2% too small with Dy to Tm, against 0.5% too large with Y, La or Lu. Sm's empty 4f level may really lie below the conduction band, and narrow the gap."], "caution": "Some of these results are doubtful; see the notes after them.", "structure": {"cell": {"a": 6.42, "b": 7.418, "c": 6.417, "beta": 109.46}, "sites": [["La", "2e", 0, 0.1237, 0.25], ["La", "2e", 0, 0.629, 0.25], ["La", "2f", 0.5, 0.3713, 0.25], ["Sm", "2f", 0.5, 0.8748, 0.25], ["N", "4g", 0.2518, 0.3636, 0.5064], ["N", "4g", 0.2575, 0.1265, 0.9973]], "relaxed_in": "r²SCAN", "before_relaxation": {"source": "a calculated one from the Alexandria database", "space_group": "P2/c", "cell": {"a": 6.426, "b": 7.439, "c": 6.425, "beta": 109.3}, "sites": [["La", "2e", 0, 0.1242, 0.25], ["La", "2e", 0, 0.6298, 0.25], ["La", "2f", 0.5, 0.3698, 0.25], ["Sm", "2f", 0.5, 0.8725, 0.25], ["N", "4g", 0.2524, 0.3582, 0.5061], ["N", "4g", 0.2557, 0.1325, 0.997]]}}, "values": {"formation_energy_eV_per_atom": -1.564, "energy_above_hull_meV_per_atom": 21, "band_gap_eV": 0.37, "gap_is_direct": false, "least_direct_gap_eV": 0.4, "density_g_per_cm3": 7.18, "volume_Å3_per_atom": 18.01, "magnetic_order_without_4f_moments": "none", "dimensions_of_bonding": 3, "is_polar": false, "nearest_neighbours_Å": {"Sm–N": 2.54, "La–N": 2.58}, "neighbours": {"La1": "6 N (2 at 2.59, 2 at 2.64 and 2 at 2.67 Å), 8 La (1 at 3.67, 6 at 3.70 and 1 at 3.75 Å) and 4 Sm (2 at 3.70 and 2 at 3.71 Å) [LaN₆ octahedron]", "La2": "6 N (2 at 2.60, 2 at 2.61 and 2 at 2.72 Å), 10 La at 3.67 to 3.75 Å and 2 Sm at 3.69 Å [LaN₆ octahedron]", "La3": "6 N (2 at 2.58, 2 at 2.65 and 2 at 2.68 Å), 4 Sm (1 at 3.68, 2 at 3.69 and 1 at 3.74 Å) and 8 La at 3.70 to 3.74 Å [LaN₆ octahedron, angles 86 to 92°]", "Sm": "6 N (2 at 2.54, 2 at 2.57 and 2 at 2.62 Å), 10 La at 3.68 to 3.74 Å and 2 Sm at 3.71 Å [SmN₆ octahedron]", "N1": "1 Sm at 2.54 Å and 5 La at 2.59 to 2.72 Å", "N2": "2 Sm at 2.57 and 2.62 Å and 4 La at 2.58 to 2.67 Å"}, "lowest_mixture_of_other_formulas": [{"formula": "LaN", "space_group": "I4mm", "share_of_atoms": 0.75, "formation_energy_eV_per_atom": -1.531, "structure_is_from": "our own calculations"}, {"formula": "SmN", "space_group": "Fm-3m", "share_of_atoms": 0.25, "formation_energy_eV_per_atom": -1.745, "structure_is_from": "the Materials Project"}], "energy_above_that_mixture_meV_per_atom": 21}, "notes_on_the_results": {"notes": ["With a gap as narrow as this crystal's, r²SCAN can put the wrong valley lowest, as it does in Ge.", "Through its 6 N, La1 shares edges with 8 La and 4 Sm, and corners with 4 La (La–N–La 176 to 178°) and 2 Sm. Through its 6 N, La2 shares edges with 10 La and 2 Sm, and corners with 2 La (La–N–La 177°) and 4 Sm. Through its 6 N, La3 shares edges with 8 La and 4 Sm, and corners with 6 La (La–N–La 176 to 178°). Through its 6 N, Sm shares edges with 10 La and 2 Sm, and corners with 6 La.", "The LaN in the mixture lies 12 meV per atom below a measured form, which is in space group Fm-3m (COD 1537959).", "No moments survive from a start with parallel spins.", "The band gap is indirect, from Γ to a point near k = (0.54, 0, −0.46). The least direct gap lies at a point near k = (0.52, 0.02, −0.47). Here k is in the reciprocal axes of the conventional cell.", "In r²SCAN, a gap as narrow as this crystal's is often half the real one, or less."]}, "run_times": {"relaxation_and_ground_state": ["The learned potential PET-OMat, first guess at the structure, which DFT may not use (16 atoms): 8 s on 4 vCPUs (Intel Xeon).", "Our DFT code, r²SCAN single point (16 atoms, 36 k-points, spin-polarised): 17 s on 4 vCPUs (AMD EPYC).", "Our DFT code, r²SCAN single point (16 atoms, 128 k-points): 7 s on 16 vCPUs (AMD EPYC).", "Our DFT code, r²SCAN relaxation (16 atoms, 60 k-points, 7 steps): 8 s on 16 vCPUs (AMD EPYC).", "Our DFT code, r²SCAN single point with band energies, 4 runs (16 atoms, 72 k-points): from 6 s (bands at 26 k-points) to 13 s (bands at 162 k-points) on 16 vCPUs (AMD EPYC), summing to 35 s.", "Our DFT code, r²SCAN single point with band energies (16 atoms, 72 k-points, bands at 17 k-points): 19 s on 4 vCPUs (AMD EPYC).", "Together these used 16 vCPU-minutes."]}}